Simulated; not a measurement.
{"formula": "AlV2Te4", "space_group": "Fd-3m", "property": "magnetic moments under pressure", "method": {"name": "r²SCAN+rVV10, from cells of slightly less and more volume with the shape and atoms relaxed, at 0 K", "program": "dft", "known_error": "In our tests of r²SCAN on three strongly magnetic metals, the net moment's fall with pressure was within 12% of the measured one in two of them, but three times too small in YFe₂, and in 29 crystals whose d ln m/d ln V was 1 or more, another meta-GGA found no magnetic order in half, and typically differed by a factor of two in the rest."}, "notes": ["The values leave out spin–orbit coupling.", "The remaining notes are on the crystal's structure and ground state.", "r²SCAN+rVV10 can give a metal moments that are too large, or that the real one lacks, and can choose the wrong order."], "caution": "The crystal's structure or ground state is in some doubt; see the notes after the results.", "values": {"log_moment_slope_with_log_volume": 0.31, "hydrostatic_bulk_modulus_GPa": 62.6}, "structure": {"origin_choice": 2, "cell": {"a": 11.474}, "sites": [["Al", "8a", 0.125, 0.125, 0.125], ["V", "16d", 0.5, 0.5, 0.5], ["Te", "32e", 0.2573, 0.2573, 0.2573]], "relaxed_in": "r²SCAN+rVV10", "starting_structure": "a calculated one from the Alexandria database"}, "ground_state": {"method": "r²SCAN+rVV10", "program": "dft", "energy_above_hull_meV_per_atom": 26, "magnetic_order": "ferromagnetic"}, "notes_on_the_results": {"notes": ["With 2% less and more volume (steps of 0.02 in ln V), and the shape and atoms relaxed, in the same magnetic order, the pressure changes by +1.31 and −1.20 GPa, which is a bulk modulus of 62.6 GPa.", "The integral of the spin density's size, which is 0.90 μB per atom, changes by −0.61% when squeezed and by +0.62% when stretched, so d ln m/d ln V is 0.31. The net moment doesn't change.", "The remaining notes are on the crystal's structure and ground state.", "The V ions lie on a symmetry axis and, by a rough count from the net moment, may have their d level partly filled, and no run started from a Jahn–Teller distortion that alternates from ion to ion. So r²SCAN+rVV10 could have missed a gap that needs such a distortion, or an order of the orbitals or charges.", "Spin–orbit coupling takes the ground state's density of states at the Fermi level from 0.29 to 0.02 per eV per atom."]}, "run_times": {"this_property": ["r²SCAN+rVV10 relaxation in a fixed cell, 3 runs (14 atoms, 6×6×6 k-mesh, spin-polarised): from 15 s (1 step) to 39 s (3 steps) on 16 vCPUs (Intel Xeon), summing to 82 s."]}}